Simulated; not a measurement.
{"formula": "Cs3Hg2Br5Cl2", "space_group": "I4/mmm", "property": "refractive index and optical absorption", "method": {"name": "r²SCAN+rVV10 by independent particles, moved to HSE06's gap, without excitons, local fields, phonons or spin–orbit coupling", "program": "dft", "known_error": "In our tests on 54 crystals with direct gaps over 1.2 eV, it missed the refractive index measured below the gap by 3% on average, while Abbe numbers were about a quarter too high, and absorption near the edge was often only half the measured."}, "notes": ["If p, d or f levels of Hg form a band edge, spin–orbit coupling mixes them, which can shrink the spread between polarisations."], "caution": "Some of these results are doubtful; see the notes after them.", "values": {"refractive_index_at_long_wavelengths": 2.02, "electronic_permittivity": 4.06, "refractive_index_at_589_nm": 2.23, "refractive_index_at_589_nm_by_polarisation": {"across c": 2.19, "along c": 2.32}, "birefringence_at_long_wavelengths": 0.054, "birefringence_at_589_nm": 0.134, "abbe_number": null, "onset_of_direct_absorption_at_1_per_μm_eV": 1.83, "onset_above_band_gap_eV": 1.13, "onset_of_direct_absorption_at_10_per_μm_eV": 3.74, "direct_absorption_at_589_nm_per_μm": 4.8, "efficiency_of_an_ideal_solar_cell_0.5_μm_thick_by_direct_absorption_percent": 6.7}, "structure": {"cell": {"a": 5.552, "c": 27.816}, "sites": [["Cs", "2a", 0, 0, 0], ["Cs", "4e", 0, 0, 0.1823], ["Hg", "4e", 0, 0, 0.3982], ["Br", "2b", 0, 0, 0.5], ["Br", "8g", 0, 0.5, 0.0954], ["Cl", "4e", 0, 0, 0.3045]], "relaxed_in": "r²SCAN+rVV10", "starting_structure": "a calculated one from the Alexandria database"}, "ground_state": {"method": "r²SCAN+rVV10", "program": "dft", "energy_above_hull_meV_per_atom": 28, "magnetic_order": "none"}, "notes_on_the_results": {"notes": ["Every transition is moved up by 0.58 eV, which makes the least direct gap 1.82 eV, as in HSE06. The band gap in HSE06 is 0.69 eV, and without phonons nothing is absorbed between the two.", "The transition across r²SCAN+rVV10's least direct gap, at Γ, is allowed: its Kane energy 2|p|²/m is 1.03 eV, as a mean over polarisations (1.5 across c and 0.00 along c). That is summed over the 2 transitions within about 0.03 eV of the lowest.", "Some polarisation reaches 1 per μm at 1.82 eV, and at 2.04 eV all of them do, a spread of 0.22 eV. By axis, it is first reached at 1.82 eV across c and 2.04 eV along c.", "Up to 9 eV, the mean ε₂, smoothed by 0.1 eV, has peaks of 1.4 at 2.3 eV, 3.8 at 3.9 eV, 1.6 at 6.4 eV and 3.6 at 8.5 eV.", "Light of 589 nm lies above the direct gap, so the index there is the real part of a complex one, which we haven't tested and which can change fast with the wavelength. The mean index doesn't rise from 656 nm to 486, where it is 2.32 and 2.07, so it has no Abbe number.", "Sunlight (AM1.5G) offers 60.8 mA/cm² above the band gap of 0.69 eV, of which a film 500 nm thick on a mirror, with no reflection at its front, absorbs 18.7 by direct transitions. With only the radiative loss of a perfect absorber with that gap, a film's efficiency would be 6.7%. With so indirect a gap a real film also absorbs with a phonon's help, as silicon does, and could be far more efficient.", "Spin–orbit coupling, which is left out, narrows the least direct gap by 0.19 eV, and may move the onsets by as much. The absorption at 589 nm could then be much stronger.", "The onsets share the error of HSE06's gap. In our tests on 27 semiconductors to which it gave under 1 eV, HSE06 missed the measured gap by 0.2 eV on average.", "The remaining notes are on the crystal's structure and ground state.", "In r²SCAN+rVV10, a gap as narrow as this crystal's is often half the real one, or less."]}, "run_times": {"this_property": ["HSE06 single point with band energies (12 atoms, 49 k-points, bands at 5 k-points): 28 s on 16 vCPUs (Intel Xeon).", "r²SCAN+rVV10 single point with independent-particle optics (12 atoms, 100 k-points, 50-point k-mesh for the optics, 131 bands, k·p interpolation between the k-points): 59 s on 4 vCPUs (Intel Xeon).", "r²SCAN+rVV10 single point with independent-particle optics (12 atoms, 100 k-points, 1 k-point for the optics, 21 empty bands): 36 s on 4 vCPUs (Intel Xeon).", "Together these used 14 vCPU-minutes."]}}